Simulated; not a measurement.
{"formula": "BiMnIrO6", "space_group": "P4_2nm", "property": "lattice thermal conductivity", "of": {"temperature_K": 600}, "method": {"name": "the phonons' Boltzmann equation with three-phonon, four-phonon and isotope scattering but none by electrons or spins, and wave-like tunnelling between branches, on forces from r²SCAN+U", "program": "The DFT code, phono3py 4.13 and FourPhonon 1.3, with our own scripts for the force constants", "known_error": "In our test on six metals, against the lattice's part in published calculations that have the electrons' scattering, three came within 15% and three were about 2 to 4 times too high, and four carbides and nitrides that we checked for their high values were 4 to 9 times too high."}, "notes": ["The crystal is taken as perfectly ordered, and any mixing of its elements on one kind of site, as in a solid solution, would usually lower the conductivity, and greatly if their masses differ widely.", "The conductivity is a mean over directions, for the perfect lattice as it is at 0 K, whether or not that survives to this temperature.", "The force constants were fitted to the forces in 40 randomly displaced supercells, without the long-range forces of Born charges, which need a gap.", "The forces are those of the antiferromagnetic state that was calculated, at 0 K. Heat that the spins carry is left out, and so is their scattering of phonons. That scattering would lower the lattice's part, above all where the spins are disordered.", "The strongest bonds set the cubic forces' share, which says little of a loosely held atom.", "The carriers' medians are weighted by the heat that each mode carries, and that of the free path needn't be the product of the other two. These medians follow whichever modes still carry the heat, so more scattering can raise them.", "Branches are counted from the lowest at each wavevector.", "The phonons' mesh has 405 wavevectors, and a listed mode's share of the heat is that of all its equivalent wavevectors together. The modes nearest Γ also stand for the longer waves that the mesh misses, so their shares, and those of the lowest frequencies, depend on the mesh.", "Tunnelling between branches is in the conductivity, and is left out of the shares of the heat and of the medians.", "The heat capacity and the diffusivity too are the vibrations' alone.", "The supercells' electrons are smeared by 0.2 eV, which weakens any anomaly that comes from the Fermi surface.", "Wavevectors q are in the reciprocal axes of the conventional cell.", "The vibrations are calculated without spin–orbit coupling, which can shift them with such heavy atoms.", "The remaining notes are on the crystal's structure and ground state.", "The magnetic orders were compared without spin–orbit coupling, which is strong on Ir, and can change which is lowest.", "r²SCAN+U can choose the wrong magnetic order, or give one to a crystal that really has none."], "caution": "Some of these results are doubtful; see the notes after them.", "structure": {"cell": {"a": 4.683, "c": 9.727}, "sites": [["Bi", "2a", 0, 0, 0], ["Mn", "2a", 0, 0, 0.3312], ["Ir", "2a", 0, 0, 0.6689], ["O", "4c", 0.1789, 0.1789, 0.5032], ["O", "4c", 0.1971, 0.1971, 0.822], ["O", "4c", 0.2092, 0.2092, 0.1742]], "relaxed_in": "r²SCAN+U (U = 1.7 eV on Mn)", "starting_structure": "a calculated one from the Alexandria database"}, "values": {"conductivity_W_per_m_K": 2.0, "conductivity_by_axis_W_per_m_K": {"a": 2.1, "b": 2.1, "c": 1.8}, "isotopically_pure_conductivity_W_per_m_K": 2.0, "conductivity_in_100_nm_grains_W_per_m_K": 1.8, "conductivity_by_axis_within_one_100_nm_grain_W_per_m_K": {"a": 1.9, "b": 1.9, "c": 1.5}, "frequency_below_which_heat_is_carried_in_100_nm_grains_cm-1": {"50%": 73, "90%": 287}, "percent_of_heat_by_the_lowest_three_branches_in_100_nm_grains": 50, "lattice_thermal_diffusivity_mm2_per_s": 0.6, "isochoric_heat_capacity_MJ_per_m3_K": 3.28, "heat_carriers": {"median_free_path_nm": 5.2, "median_speed_km_per_s": 2.3, "median_lifetime_ps": 2.4, "percent_of_heat_capacity_that_carries_half_the_heat": 1.5}, "frequency_below_which_heat_is_carried_cm-1": {"50%": 65, "90%": 251}, "percent_of_heat_by_frequency_cm-1": {"0 to 100": 73, "100 to 200": 15, "200 to 300": 4, "300 to 400": 1, "400 to 500": 2, "500 to 600": 5}, "percent_of_heat_by_branch": {"1": 18, "2": 16, "3": 21, "4": 8, "5": 11, "6": 2, "7 to 54": 24}, "modes_that_carry_the_most_heat": [{"branch": 3, "at": "q = (0, 0, 1/5)", "equivalent_wavevectors": 2, "frequency_cm-1": 40, "speed_km_per_s": 5.8, "lifetime_ps": 23, "percent_of_heat": 8.3}, {"branch": 3, "at": "q = (1/9, 0, 0)", "equivalent_wavevectors": 4, "frequency_cm-1": 35, "speed_km_per_s": 4.2, "lifetime_ps": 8.6, "percent_of_heat": 4.1}, {"branch": 1, "at": "q = (1/9, 0, 1/5)", "equivalent_wavevectors": 8, "frequency_cm-1": 26, "speed_km_per_s": 2.5, "lifetime_ps": 10, "percent_of_heat": 2.8}, {"branch": 2, "at": "q = (1/9, 0, 0)", "equivalent_wavevectors": 4, "frequency_cm-1": 31, "speed_km_per_s": 3.6, "lifetime_ps": 7.8, "percent_of_heat": 2.7}, {"branch": 5, "at": "q = (1/9, 0, 2/5)", "equivalent_wavevectors": 8, "frequency_cm-1": 85, "speed_km_per_s": 4.4, "lifetime_ps": 3.4, "percent_of_heat": 2.2}, {"branch": 1, "at": "q = (2/9, 1/9, 1/5)", "equivalent_wavevectors": 16, "frequency_cm-1": 41, "speed_km_per_s": 2.8, "lifetime_ps": 4.2, "percent_of_heat": 2.1}, {"branch": 2, "at": "q = (1/9, 0, 1/5)", "equivalent_wavevectors": 8, "frequency_cm-1": 32, "speed_km_per_s": 3.3, "lifetime_ps": 4.4, "percent_of_heat": 2.0}, {"branch": 2, "at": "q = (1/9, 1/9, 1/5)", "equivalent_wavevectors": 8, "frequency_cm-1": 39, "speed_km_per_s": 3.0, "lifetime_ps": 5.7, "percent_of_heat": 1.9}], "heat_capacity_weighted_anharmonic_linewidth_percent_of_frequency": 5.3, "cubic_forces_at_classical_thermal_displacements_percent_of_harmonic": 22, "four_phonon_percent_of_heat_carrying_phonons_scattering": 11, "tunnelling_percent_of_conductivity": 28}, "ground_state": {"method": "r²SCAN+U", "program": "dft", "energy_above_hull_meV_per_atom": 97, "magnetic_order": "antiferromagnetic", "kind_of_order_is_decided_in_this_method": false}, "notes_on_the_results": {"notes": ["In r²SCAN+U the crystal has no gap, or one of under 0.1 eV. Heat that electrons carry, which is most of a good metal's, is left out, and so is their scattering of phonons. In our test, InAs, InSb and black phosphorus, whose calculated gaps are under 0.1 eV, came within 13% of their measured conductivities. Cu, TiC and θ-TaN came within 15% of the lattice's part in published calculations that have that scattering, but W was 4 times as high. Al was about 2 to 3.5 times as high as published even without it. TiN, HfN, TaC and NbC, which were checked for their high values, were 4 to 9 times as high as published lattice parts.", "The conductivity would be 9% higher without four-phonon scattering, and unchanged in the relaxation-time approximation.", "Our own correction for the longest sound waves, which phono3py's mesh samples poorly, gives 8% of the conductivity.", "The grains' walls are taken to scatter every phonon. The conductivity in grains includes 0.56 W/(m K) of tunnelling, which was calculated again with the walls' scattering added to the modes' widths. The values by axis within one grain include tunnelling.", "Tunnelling isn't calculated again for the mean values without four-phonon scattering and with one isotope of each element, but is held at 0.56 W/(m K).", "By the fitted force constants, the lowest optical mode at Γ is 57 cm⁻¹, moving the atoms mostly perpendicular to c, with 71% of its kinetic energy on Bi and 15% on Ir; and the lowest mode of the waves that double the cell, at Z, is 21 cm⁻¹, moving the atoms mostly perpendicular to c, with 44% of its kinetic energy on Bi, 31% on Ir and 16% on O. Under 40 cm⁻¹ the fit can be off by tens of cm⁻¹, and can hide a weak instability. A mode can be low because its atoms are heavy, so these shares needn't show which atom is held most loosely.", "At 600 K its phonons are strongly damped. Heat then also shifts their frequencies, which is left out, and can change the value by a third or more.", "A separate calculation of its harmonic spectrum, by frozen waves, found no imaginary mode at its own wavevectors.", "The remaining notes are on the crystal's structure and ground state.", "The magnetic order is undecided, since the lowest states are too close to rank with confidence.", "The crystal comes out as a metal with its U, which suits insulators: a U favours moments, and an order of charges or orbitals that would open a gap can be missed."]}, "run_times": {"this_property": ["Drawing of randomly displaced supercells: 3 s on 4 vCPUs (AMD EPYC).", "r²SCAN+U single point, 42 runs (spin-polarised): from 2.5 min (108 atoms, 18 k-points) to 10 min (180 atoms, 16 k-points) on 16 vCPUs (AMD EPYC), summing to 3.9 h.", "r²SCAN+U single point, 2 runs (180 atoms, 48 k-points, spin-polarised): 11 to 15 min each on 32 vCPUs (AMD EPYC).", "phono3py and FourPhonon, phonon Boltzmann transport with three-phonon scattering and randomly sampled four-phonon processes, after a fit of force constants to given forces (18 atoms, 405 three-phonon q-points): 6.7 min on 16 vCPUs (AMD EPYC).", "Together these used 79 vCPU-hours."]}}